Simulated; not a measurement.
{"film": "amorphous Ga–Zn oxide (Ga:Zn = 1:1)", "defect": "one added H", "method": "Plane-wave PAW DFT in VASP 6.6.1, with the potentials In_d, Ga_d_GW, Zn, O and H, at 450 eV, in a periodic amorphous cell of about 72 metal atoms, made self-consistent at the one k-point (¼, ¼, ¼). Each run begins with a rough one in PBEsol, which in a charged cell gives a BRMIX warning, as it starts from neutral atoms. Every run is a single point at a structure that r²SCAN relaxed in our DFT code, in a cell that a learned potential had quenched. A defect's structure is a minimum from a search about one site. It needn't be the lowest there, nor its charge the stable one. The cell has one defect for about 100 O, and a uniform background cancels any charge. Its O are matched to the perfect film's by the least movement, which also names any vacant site, and a distance from the defect is from the nearest of that site and its H. r²SCAN and LAK are meta-GGAs, and HSE06 is a screened hybrid. A quadrupole coupling, as NMR sees it, is C_Q = eQV_zz/h, where V_zz is the largest principal value in size of the electric field gradient at the nucleus, with the atoms at rest and no spin. η is that tensor's asymmetry, from 0 to 1, and near 1 the sign of C_Q means little. Q is 2.85783 for ²H, −25.58 for ¹⁷O, 772 for ¹¹⁵In, 107 for ⁷¹Ga and 122 for ⁶⁷Zn, in mb (Pyykkö, Mol. Phys. 116, 1328, 2018), the last good to 8%. The cores are frozen, so their polarisation is left out. The atoms described are any H, any hydroxyl's O, the nearest metal to any H on metal and, where electrons are trapped, the nearby metal or pair of metals whose spheres gain most s electrons in r²SCAN. Beside an H, those must also match the metals that hold the electrons in our DFT code. If that leaves no O or no metal, the most changed one is added, which is that within 4 Å whose 1s level the defect moves most, up or down. In, Ga and Zn count as bonded to O within 2.65, 2.35 and 2.5 Å, and to H within 2.45, 2.2 and 2.25, and H to O within 1.3.", "film's_making": "The film is modelled by 8 cubic, periodic and stoichiometric cells of 162 atoms, with no surface and no hydrogen of their own. A learned potential cooled each from a melt, at 10 K/ps from 1,900 to 700 K, at no pressure. r²SCAN relaxed the cells to zero pressure, though a cube keeps a shear stress of about 1 GPa, and aged them: it put a vacancy (neutral, and +2) or a proton at each O, or a hydride beside each metal atom, relaxed, undid that and relaxed again, and kept any form that was over 0.04 eV lower with no O–O or metal–metal bond. A wider search can still find lower ones. A sputtered or ALD film isn't made so, and its structure may differ.", "known_errors": "Against PySCF's r²SCAN with all electrons in 11 small molecules, the gradients at In, Ga and Zn were on average 10 to 12% too small with the usual potentials, and 2 to 4% with semicore ones, which free the next s and p shells. With either they were about 4% too small at O, and 3% too large at H. In four cells of amorphous InGaZnO₄, semicore potentials raised In's by 10%, Ga's by 9% and Zn's by 4%. No value here is corrected for that. In five defects' cells with the usual potentials, a cutoff of 600 eV or four k-points moved an element's in r²SCAN by under 1% on average. No larger cell was tried, and no second code has repeated a film.", "lab_check": "Against seven measured couplings of Zn, Ga and O in crystalline oxides and hydroxides, r²SCAN's median miss was 20%, which misses our bar of 15%, LAK's 20% and HSE06's 18%. r²SCAN's were 20 to 26% too small at three Ga, 43% at the one Zn, and up to 17% too large at three O. With semicore potentials, which we tried afterwards, its median miss was 18%. We found none at In or H, or in a film.", "series": "Quadrupole couplings: added H atoms in amorphous Ga–Zn oxide (Ga:Zn = 1:1)", "cell": {"name": "cell 3, site 80", "atoms_with_no_defect": "Ga36 Zn36 O90", "side_Å": 12.71, "film's_density_g/cm³": 5.17}, "charge": "−1", "hydrogen_is": "a hydroxyl", "atoms_within_4_Å_of_the_defect_or_described_below,_by_their_numbers_in_this_cell,_xyz_in_Å": "H 162: 0.00 0.00 0.00; O 112: 0.65 0.64 0.31; O 127: 1.32 -1.90 0.24; O 84: -1.72 0.80 -1.39; Ga 33: 0.07 2.42 0.21; Ga 31: 0.22 -2.29 -1.15; O 126: -1.51 -2.16 -0.30; Zn 52: 0.84 0.73 2.41; O 115: 0.20 -1.11 -2.52; Ga 8: -2.60 -0.68 -0.65; Ga 27: 2.75 -0.61 -0.21; O 80: -3.05 -0.05 1.00; Ga 2: -0.98 0.47 -3.04; O 103: -0.89 0.43 3.13; O 124: 0.68 2.67 1.93; Ga 24: -2.29 -0.63 2.60; O 101: -1.59 3.14 0.39; O 153: 1.07 3.17 -1.19; O 86: 2.93 -1.38 -1.91; Zn 55: -2.75 2.49 -0.97; Zn 69: 2.12 -0.27 -3.20; O 99: 0.62 1.26 -3.63; O 94: 2.71 0.48 2.78; Ga 7: 4.32 1.38 -0.09", "about_this_form": ["Its H is bonded as at charge +1, and metals nearby trap the two further electrons. Except in Ga-rich films with no In, such forms nearly always lie over their site's form at +1 in HSE06, even with the Fermi level at the conduction edge."], "nuclei": [{"nucleus": "²H of atom 162", "is": "a hydroxyl's H", "neighbours_(and_how_many_O_each_metal_has)": "nearest O at 0.961 and 2.33 Å; its O has Ga at 1.87 Å (4 O), Zn at 2.10 Å (4 O)", "C_Q_MHz": {"r²SCAN": 0.313, "LAK": 0.315, "HSE06": 0.315}, "η": {"r²SCAN": 0.03, "LAK": 0.03, "HSE06": 0.03}}, {"nucleus": "¹⁷O of atom 112", "is": "a hydroxyl's O", "neighbours_(and_how_many_O_each_metal_has)": "Ga at 1.87 Å (4 O), Zn at 2.10 Å (4 O); H at 0.961 Å", "from_the_defect_Å": 0.96, "in_the_perfect_film": "Ga at 1.86 Å (4 O), Ga at 1.90 Å (5 O), Zn at 2.01 Å (4 O)", "moved_from_there_Å": 0.27, "in_the_perfect_film_in_r²SCAN": {"C_Q_MHz": -4.92, "η": 0.56}, "C_Q_MHz": {"r²SCAN": -6.17, "LAK": -6.4, "HSE06": -6.24}, "η": {"r²SCAN": 0.62, "LAK": 0.56, "HSE06": 0.65}}, {"nucleus": "⁷¹Ga of atom 7", "is": "a metal with a share of the trapped electrons", "neighbours": "O at 1.87, 1.89 and 2.07 Å; nearest metal Ga at 2.54 Å", "from_the_defect_Å": 4.54, "in_the_perfect_film": "O at 1.84, 1.85, 1.85 and 1.92 Å; nearest metal Ga at 3.05 Å", "moved_from_there_Å": 0.32, "s_electrons_gained_in_r²SCAN": 0.12, "in_the_perfect_film_in_r²SCAN": {"C_Q_MHz": 13.1, "η": 0.32}, "C_Q_MHz": {"r²SCAN": 26.4, "LAK": 27.1, "HSE06": 27.2}, "η": {"r²SCAN": 0.73, "LAK": 0.78, "HSE06": 0.75}}, {"nucleus": "⁷¹Ga of atom 27", "is": "a metal with a share of the trapped electrons", "neighbours": "O at 1.87, 1.88 and 1.98 Å; nearest metal Ga at 2.54 Å", "from_the_defect_Å": 2.83, "in_the_perfect_film": "O at 1.88, 1.89, 1.90, 1.97 and 2.18 Å; nearest metal Zn at 2.84 Å", "moved_from_there_Å": 0.8, "s_electrons_gained_in_r²SCAN": 0.1, "in_the_perfect_film_in_r²SCAN": {"C_Q_MHz": 31.0, "η": 0.03}, "C_Q_MHz": {"r²SCAN": 22.0, "LAK": 22.8, "HSE06": 22.8}, "η": {"r²SCAN": 0.7, "LAK": 0.77, "HSE06": 0.73}}], "other_atoms_within_4_Å": {"columns": "the atom (and its neighbours), its distance from the defect in Å, C_Q in MHz in the perfect film in r²SCAN, the same here in r²SCAN, LAK and HSE06, and η here in r²SCAN", "rows": ["O 127 (Ga2Zn) 2.33 4.01 4.34 4.04 4.47 0.43", "O 84 (Ga2Zn) 2.35 3.64 4.39 4.10 4.54 0.39", "Ga 33 (4 O) 2.43 -20.2 19.8 19.9 20.5 0.45", "Ga 31 (4 O) 2.57 15.2 20.8 21.0 21.8 0.35", "O 126 (Ga3) 2.65 6.30 5.80 5.37 6.03 0.31", "Zn 52 (4 O) 2.65 -22.5 -24.8 -24.9 -25.9 0.94", "O 115 (Ga2Zn2, was GaZn2) 2.76 4.45 3.06 2.91 -3.19 0.97", "Ga 8 (4 O) 2.77 12.3 -16.9 -16.9 -17.6 0.66", "O 80 (Ga2Zn) 3.21 5.78 5.82 5.46 6.00 0.61", "Ga 2 (5 O, was 4 O) 3.22 17.2 17.0 17.4 17.6 0.94", "O 103 (GaZn2) 3.29 6.11 6.41 5.96 6.56 0.44", "O 124 (Ga2Zn) 3.36 4.95 4.98 4.63 5.17 0.40", "Ga 24 (4 O) 3.52 12.2 11.9 11.9 12.4 0.53", "O 101 (GaZn2) 3.54 4.93 5.10 4.71 5.30 0.71", "O 153 (Ga2Zn) 3.55 5.98 5.84 5.48 6.04 0.30", "O 86 (GaZn2, was Ga2Zn) 3.76 5.49 4.83 4.58 4.97 0.43", "Zn 55 (4 O) 3.83 16.4 -8.3 -8.4 8.6 0.99", "Zn 69 (5 O, was 4 O) 3.85 28.4 28.3 28.8 28.6 0.45", "O 99 (Ga2Zn2) 3.89 2.93 3.20 3.07 3.27 0.18", "O 94 (Ga2Zn, was Ga3Zn) 3.91 2.67 5.35 5.02 5.52 0.20"]}, "run_times": ["r²SCAN ground state, with core levels and field gradients, in VASP, 2 runs (162 to 163 atoms): 385 to 403 s each on 16 vCPUs (AMD EPYC, Intel Xeon).", "LAK ground state, with core levels and field gradients, in VASP (163 atoms): 608 s on 16 vCPUs (AMD EPYC).", "HSE06 ground state, with core levels and field gradients, in VASP (163 atoms): 3,288 s on 16 vCPUs (AMD EPYC)."]}